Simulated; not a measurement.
{"formula": "LaCo12B6", "space_group": "R-3m", "property": "relaxed structure and formation energy", "method": {"name": "r²SCAN", "program": "dft", "known_error": "On magnetic metals in our tests, it missed measured formation enthalpies by 0.08 eV per atom and volumes by 2% on average. Its competing phases and elements may have used one too. Put on one zero, their energies agreed within 0.13 meV per atom in nine of ten, but about one magnetic run in fifty ended in another state."}, "notes": ["A learned potential took the relaxation's first steps, and DFT finished it. No distortion of lower symmetry was looked for, except any that an order of spins or orbitals brings, so the crystal may be unstable against one.", "The hull is built from a list of measured and predicted phases of these elements, in the same method. Most of those were relaxed by a learned potential and then loosely by DFT, which in a few left the potential's cell as it was.", "In our tests the cohesive energies of 22 transition metals missed by 0.4 eV per atom on average, and a compound carries its elements' errors in proportion.", "The states at the Fermi level are averaged over about 0.1 eV.", "A label such as Co1 counts that element's sites, in the structure's order.", "The formation energy is relative to double hcp La, ferromagnetic fcc Co (lower in r²SCAN than its usual form) and α-rhombohedral B.", "Our list of phases has no other structure of this formula, so none was compared.", "r²SCAN puts the magnetic metals Cr, Fe and Co too low in energy beside many of their compounds, so one that has been made can seem unstable, most of all where that element is among its competing phases. In our tests, the formation energies of CoSb, Co₂P, Zr₂Co, HfCo₂, FeGe, FeSi and Cr₃Si lay about 0.1 to 0.2 eV per atom above measured ones, but those of Pt's alloys with Cr or Fe (CrPt₃, FePt, FePt₃ and Fe₃Pt) lay about as far below.", "r²SCAN can give a metal moments that are too large, or that the real one lacks, and can choose the wrong order."], "values": {"formation_energy_eV_per_atom": -0.244, "energy_above_hull_meV_per_atom": 0, "cohesive_energy_eV_per_atom": 5.39, "band_gap_eV": 0.0, "states_at_fermi_level_per_eV_per_atom": 0.53, "unenhanced_sommerfeld_coefficient_mJ_per_K2_per_mol_of_atoms": 1.26, "density_g_per_cm3": 7.97, "volume_Å3_per_atom": 9.99, "magnetic_order": "ferromagnetic", "kind_of_order_is_decided_in_this_method": true, "net_moment_μB_per_formula_unit": 9.56, "dimensions_of_bonding": 3, "is_polar": false, "nearest_neighbours_Å": {"Co–B": 2.02, "La–B": 3.06}, "neighbours": {"La": "6 B at 3.06 Å and 18 Co (6 at 3.13 and 12 at 3.24 Å) [6 more B at 3.67 Å]", "Co1": "4 B (2 at 2.02 and 2 at 2.04 Å), 7 Co (2 at 2.47, 2 at 2.48 and 3 at 2.53 Å) and 2 La at 3.24 Å", "Co2": "3 B (1 at 2.08 and 2 at 2.10 Å), 9 Co at 2.43 to 2.60 Å and 1 La at 3.13 Å", "B": "7 Co at 2.02 to 2.10 Å and 1 La at 3.06 Å [BCo₇La square antiprism]"}, "lowest_mixture_of_other_formulas": [{"formula": "Co", "share_of_atoms": 0.553}, {"formula": "La2CoB10", "space_group": "Pbam", "share_of_atoms": 0.342, "formation_energy_eV_per_atom": -0.621, "structure_is_from": "Alexandria"}, {"formula": "CoB", "space_group": "Pnma", "share_of_atoms": 0.105, "formation_energy_eV_per_atom": -0.287, "structure_is_from": "the Materials Project"}], "energy_above_that_mixture_meV_per_atom": -2}, "measured": ["The measured magnetic order is ferromagnetic, in an incommensurate conical structure (quoted by Vallet-Simond et al., Journal of Applied Physics, 2024).", "A real order can be non-collinear, or repeat over a longer distance than any of the few arrangements that are calculated.", "Measured: saturation moment per atom 0.285 μB (4 K, at 2 T)."], "structure": {"cell": {"a": 9.422, "c": 7.408}, "sites": [["La", "3a", 0, 0, 0], ["Co", "18g", 0.3659, 0, 0.5], ["Co", "18h", 0.092, 0.908, 0.3707], ["B", "18h", 0.1468, 0.8532, 0.6245]], "relaxed_in": "r²SCAN", "before_relaxation": {"source": "a calculated one from the Materials Project", "space_group": "R-3m", "cell": {"a": 9.419, "c": 7.398}, "sites": [["La", "3a", 0, 0, 0], ["Co", "18g", 0.3658, 0, 0.5], ["Co", "18h", 0.0918, 0.9082, 0.3702], ["B", "18h", 0.1469, 0.8531, 0.6242]]}}, "notes_on_the_results": {"notes": ["The relaxed crystal is itself among the listed phases, one from the Materials Project, and the Materials Project or the COD lists a sample in its space group."]}, "run_times": {"relaxation_and_ground_state": ["r²SCAN single point, 2 runs (19 atoms): 22 s (275 k-points, light settings) and 24 s (4×4×4 k-mesh, spin-polarised) on 4 vCPUs (AMD EPYC).", "r²SCAN single point, 13 runs (spin-polarised): from 11 s (19 atoms, 275 k-points, light settings) to 8.0 min (76 atoms, 256 k-points) on 16 vCPUs (AMD EPYC), summing to 15 min.", "r²SCAN relaxation, 4 runs (spin-polarised): from 20 s (19 atoms, 208 k-points, 6 steps) to 2.8 min (76 atoms, 50 k-points, 7 steps) on 16 vCPUs (AMD EPYC), summing to 5.6 min.", "r²SCAN single point, 2 runs (19 atoms, 275 k-points, spin-polarised, light settings): 91 s to 2.6 min each on 16 vCPUs (AMD EPYC).", "r²SCAN single point, 3 runs (spin-polarised, light settings): from 3.7 min (19 atoms, 275 k-points) to 64 min (76 atoms, 128 k-points) on 32 vCPUs, summing to 78 min.", "r²SCAN single point, with its SCF unconverged (76 atoms, 128 k-points, spin-polarised, light settings): 38 min on 16 vCPUs (AMD EPYC).", "r²SCAN single point with band energies (19 atoms, 1,024 k-points, bands at 164 k-points, spin-polarised): 35 s on 16 vCPUs (AMD EPYC).", "Together these used 59 vCPU-hours."]}}